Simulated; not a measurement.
{"formula": "Fe2CrSe4", "space_group": "P-1", "property": "magnetocrystalline anisotropy and orbital moments", "method": {"name": "r²SCAN with spin–orbit coupling, by second variation with a local stand-in for r²SCAN's exchange–correlation kernel in the spins' response", "program": "dft", "known_error": "On insulators with first-row d³ or high-spin d⁵ ions in our tests, it missed the measured anisotropy by up to 0.35 meV per magnetic atom."}, "notes": ["These values belong to the calculated collinear order, which may well not be the real one, and another order would have others.", "Orbital moments are means over a site's atoms, within atomic spheres, in second variation, and positive where parallel to the atom's spin.", "The finest k-mesh has 1,200 points, with 154 empty bands and a smearing of 0.1 eV.", "An element's sites are numbered as they come in the structure.", "The remaining notes are on the crystal's structure and ground state.", "r²SCAN's large moments can open a gap in a chalcogenide or pnictide of Fe, Co or Ni that is really a metal, as FeSe is, though a real gap may also be over twice as wide.", "r²SCAN can choose the wrong magnetic order, or give one to a crystal that really has none."], "caution": "Some of these results are doubtful; see the notes after them.", "structure": {"cell": {"a": 3.724, "b": 6.323, "c": 6.627, "alpha": 65.07, "beta": 77.1, "gamma": 86.34}, "sites": [["Fe", "2i", 0.3548, 0.3287, 0.4554], ["Cr", "1a", 0, 0, 0], ["Se", "2i", 0.0893, 0.4414, 0.7766], ["Se", "2i", 0.396, 0.0356, 0.2576]], "relaxed_in": "r²SCAN", "starting_structure": "a calculated one from the Alexandria database"}, "values": {"anisotropy_constant_MJ_per_m3": 0.59, "anisotropy_energy_meV_per_magnetic_atom": 0.17, "easy_axis": "[0.28 1 0.34]", "hard_axis": "[1 0.24 −0.54]", "direction_is_clear_of_the_known_error": false, "orbital_moments_μB": {"spins along [0.28 1 0.34]": {"Fe": 0.064}, "spins along [1 −0.69 0.73]": {"Fe": 0.06}}}, "ground_state": {"method": "r²SCAN", "program": "dft", "energy_above_hull_meV_per_atom": 90, "magnetic_order": "antiferromagnetic"}, "notes_on_the_results": {"notes": ["In the calculated order, spins are parallel out to 3.31 Å, and opposed in all of the Fe–Fe pairs at 3.42 Å and in all of the Cr–Cr pairs at 3.72 Å. The real crystal's pattern can be another.", "Spin–orbit coupling is added to the collinear state by second variation. In r²SCAN the spin moments within atomic spheres are Fe ±3.42, Cr ±2.92, Se1 ±0.05 μB. The magnetic atoms are taken to be those of Fe and Cr. Without spin–orbit coupling, and on a rough k-mesh, the gap is about 0.1 eV.", "The easiest direction comes out as [0.28 1 0.34]. Spins along [1 −0.69 0.73] cost 0.170 meV per magnetic atom more, and along [1 0.24 −0.54], the hardest, 0.605. The barrier between the first two is K = 0.59 MJ/m³. In our tests on insulators semilocal functionals have missed by as much as this K, so which direction is easiest is in some doubt.", "In meV per magnetic atom, the energy along [1 −0.69 0.73] less that along [0.28 1 0.34] is made of +0.114 from spin–orbit coupling in second variation and +0.056 from the dipolar fields of every atom's moment, an anion's too (without a sample's shape). Half the change in each element's spin–orbit energy is Fe −0.071, Cr +0.010, Se +0.171. That splits what two elements cause together equally between them, and would add up to the first part if second order were exact.", "The anisotropy is for 0 K, and includes the dipolar energy. We haven't tested the orbital moments against measurements. The anisotropy belongs to the distorted crystal, and can be quite different in space group C2/m, with which the relaxation began.", "The remaining notes are on the crystal's structure and ground state.", "The crystal's relaxation began in space group C2/m with 7 atoms in the primitive cell, and didn't keep that symmetry.", "Another structure of this formula, one from the Materials Project in space group Cm, lies 19 meV per atom below the crystal."]}, "run_times": {"this_property": ["r²SCAN single point with force-theorem magnetic anisotropy, 3 runs (14 atoms, spin-polarised): from 35 s (4×4×4 k-mesh) to 6.2 min (150 k-points, 1,200-point k-mesh for the non-self-consistent bands) on 16 vCPUs (AMD EPYC), summing to 8.7 min.", "pymatgen, Ewald sums of magnetic dipoles: 1 s on 4 vCPUs (AMD EPYC).", "Together these used 2.3 vCPU-hours."]}}